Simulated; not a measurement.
{"formula": "Sr2MgAg4In3", "space_group": "P-4m2", "property": "optical response and colour of a metal", "method": {"name": "r²SCAN", "program": "dft", "known_error": "In our tests on 21 metals, its reflectance near 633 nm missed the measured one by 4 percentage points in the median, but by 19 to 28 in copper, TiN and AuAl₂, and in an earlier test by 38 in VN."}, "notes": ["The spectrum is that of independent particles, without local fields or spin–orbit coupling. The free electrons' damping isn't calculated, but taken as 0.1 eV. The transitions between bands are smeared by 0.1 eV, and their lifetimes, which would smooth peaks and dips, are left out.", "A reflectance is a flat surface's at normal incidence, and the colour is that of its mirror reflection in daylight. They and ε are means over polarisations. The film is free-standing and has that mean ε, and the sunlight is AM1.5G. The sphere is far smaller than the wavelength, and a value for a range is a mean over photon energy.", "r²SCAN puts the filled d bands of Ag too high, so any transitions from them begin too low, in a true metal by some tenths of an eV.", "The lowest plasmon is taken as the first energy at which ε₁ rises through zero with an ε₂ under 2, or under 5 if that zero is sharp. The strongest peak of energy loss can lie far higher. Over 8 eV ε₁ often grazes zero, so the plasmon can be many eV wide, and another zero could have counted. Its energy hasn't been tested against measurement."], "structure": {"cell": {"a": 4.661, "c": 11.663}, "sites": [["Sr", "2g", 0, 0.5, 0.2584], ["Mg", "1a", 0, 0, 0], ["Ag", "1c", 0.5, 0.5, 0.5], ["Ag", "1d", 0, 0, 0.5], ["Ag", "2g", 0, 0.5, 0.8647], ["In", "1b", 0.5, 0.5, 0], ["In", "2g", 0, 0.5, 0.6295]], "relaxed_in": "r²SCAN", "starting_structure": "a calculated one from the Alexandria database"}, "values": {"unscreened_plasma_energy_of_free_electrons_eV": 4.93, "least_unscreened_plasma_energy_over_polarisations_eV": 3.69, "polarisation_of_plasmon_and_onset": "across c", "lowest_plasmon_eV": 9.25, "interband_onset_eV": null, "reflectance_percent": {"450 nm": 58, "550 nm": 73, "633 nm": 76, "650 nm": 77}, "permittivity_at_633_nm": {"ε1": -13, "ε2": 8.9}, "interband_ε2": {"0.5 eV": 80, "0.75 eV": 35, "1 eV": 25, "1.25 eV": 20, "1.5 eV": 21, "2 eV": 8.2, "3 eV": 5.3, "5 eV": 3.9}, "plasmonic_quality_−ε1/ε2_at_633_nm": 1.5, "colour_CIELAB": {"L*": 88, "a*": -2, "b*": 12, "C*": 13}, "sunlight_absorbed_by_an_opaque_piece_percent": 26, "daylight_through_a_10_nm_film_percent": 44, "width_of_hyperbolic_range_eV": 0.0, "absorption_of_a_small_sphere_in_water_um2_per_um3": {"400 to 700 nm": 35, "700 to 1350 nm": 4.0}, "mean_interband_ε2_from_800_to_2500_nm": 31}, "ground_state": {"method": "r²SCAN", "program": "dft", "energy_above_hull_meV_per_atom": 66, "magnetic_order": "none"}, "notes_on_the_results": {"notes": ["The free electrons' plasma energy is 4.93 eV (5.4 across c and 3.7 along c). The plasmon is given for light polarised across c, where the crystal conducts best. With the transitions between bands, the lowest plasmon lies at 9.25 eV, where that polarisation's ε₁ rises through zero and ε₂, with the free electrons' part, is 1.0.", "For light polarised across c, the ε₂ of the transitions between bands is already over 1 at 0.3 eV, the lowest energy that is looked at, so no onset is given. A clear window, in which it stays under 1 just above the plasmon, is looked for only where the plasmon lies under 5 eV.", "At 633 nm, by axis, ε is −12 + 9.7i across c and −16 + 7.1i along c. Depending on the polarisation, it reflects 73% across c and 83% along c, a contrast of 11 points by the unrounded values.", "Between 0.5 and 5 eV, a small sphere of it in water absorbs with its most prominent peak at 2.79 eV, where its cross-section for each volume is 66 μm² per μm³ and ε is −3.2 + 3.1i for the polarisation that absorbs most. By 5 eV that cross-section has risen further, to 98. The sphere's plasmon needs ε₁ near −3.5 and a small ε₂."]}, "run_times": {"this_property": ["r²SCAN single point with independent-particle optics (10 atoms, 256 k-points, 128-point k-mesh for the optics, 158 bands, k·p interpolation between the k-points): 2.8 min on 4 vCPUs (AMD EPYC)."]}}